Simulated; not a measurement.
{"formula": "Mg2Zn2Al", "space_group": "P4/mbm", "property": "Bader charges", "method": {"name": "r²SCAN, with Bader's analysis of the density", "program": "our DFT code", "known_error": "In our tests on over 100 crystals, our DFT code's and VASP's mean charges of an element differed by 0.01 e in the median, and by about 0.3 e at most, in perchlorates, where our DFT code's match a calculation with all the electrons."}, "notes": ["A Bader charge is not an oxidation state: in a salt it's usually smaller, and in an alloy it also counts how the atoms share the space.", "Our own script averages the atoms' charges, and gives any maximum of the density on a bond between two like atoms of a non-metal or metalloid to those atoms.", "Electrons between the atoms, as in an electride, count as an atom's unless the density has a maximum there."], "structure": {"cell": {"a": 6.615, "c": 4.13}, "sites": [["Mg", "4g", 0.1692, 0.6692, 0], ["Zn", "4h", 0.3675, 0.8675, 0.5], ["Al", "2b", 0, 0, 0.5]], "relaxed_in": "r²SCAN", "starting_structure": "a calculated one from the Alexandria database"}, "values": {"mean_charges_e": {"Mg": 1.53, "Zn": -1.64, "Al": 0.21}, "mean_basin_volumes_Å3": {"Mg": 7.0, "Zn": 28.0, "Al": 20.5}}, "ground_state": {"method": "r²SCAN", "program": "our DFT code", "energy_above_hull_meV_per_atom": 62, "magnetic_order": "none"}, "run_times": {"this_property": ["Our DFT code, r²SCAN single point with Bader charges (10 atoms, 504 k-points): 26 s on 4 vCPUs (AMD EPYC)."]}}